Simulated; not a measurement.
{"formula": "Ce3CBi", "space_group": "Pm-3m", "property": "plasma frequency and Fermi velocity", "method": {"name": "r²SCAN", "program": "The DFT code and BoltzTraP2 26.3.1", "known_error": "In our tests on 28 metals, its plasma frequencies missed the measured ones by 13% in the median and were mostly too high, most of all in the magnets Fe and FeSn, at 1.7 and 2.6 times the measured."}, "notes": ["BoltzTraP2 interpolated the bands from 70 irreducible k-points. The sums over the Fermi surface are at 300 K, without spin–orbit coupling. The plasma frequency is Drude's, unscreened. All electrons are taken to have one mean free path λ, which isn't calculated. Correlations that make electrons heavier are left out.", "These are the figures of the magnetic order that is given, and can change much with that order.", "Where Ce's 4f states lie at the Fermi level, their correlation can make the real velocity and plasma frequency far lower.", "The remaining notes are on the crystal's structure and ground state.", "r²SCAN leaves the 4f electron of trivalent Ce at the Fermi level, which can make an insulator a metal. A partly filled 4f shell has several states in r²SCAN, and a calculation can end in one that is up to 0.1 eV per atom above the lowest.", "r²SCAN can give a metal moments that are too large, or that the real one lacks, and can choose the wrong order."], "caution": "The crystal's structure or ground state is in some doubt; see the notes after the results.", "values": {"plasma_frequency_eV": 3.46, "rms_fermi_velocity_1e5_m_per_s": 2.82, "resistivity_times_mean_free_path_1e-16_ohm_m2": 14.3, "spin_polarisation_of_current_percent": -39}, "structure": {"cell": {"a": 5.067}, "sites": [["Ce", "3c", 0, 0.5, 0.5], ["C", "1b", 0.5, 0.5, 0.5], ["Bi", "1a", 0, 0, 0]], "relaxed_in": "r²SCAN", "starting_structure": "a calculated one from the Alexandria database"}, "ground_state": {"method": "r²SCAN", "program": "dft", "energy_above_hull_meV_per_atom": 5, "magnetic_order": "ferromagnetic", "kind_of_order_is_decided_in_this_method": false}, "notes_on_the_results": {"notes": ["The mean plasma frequency is 1.91 eV for the majority spin and 2.88 eV for the minority spin, which add in squares. In these sums the two spins have 1.14 and 0.36 states per eV and atom, with root-mean-square velocities of 1.79 and 4.81 × 10⁵ m/s. With one relaxation time, the current's spin polarisation is 39%, in favour of the minority spin.", "The remaining notes are on the crystal's structure and ground state.", "The magnetic order is undecided, since the lowest states are too close to rank with confidence."]}, "run_times": {"this_property": ["r²SCAN single point with band energies, 2 runs (5 atoms, 686 k-points, spin-polarised): 24 s (bands at 70 k-points) and 35 s (bands at 35 k-points) on 4 vCPUs (Intel Xeon).", "r²SCAN single point with band energies (5 atoms, 686 k-points, bands at 320 k-points, spin-polarised): 23 s on 16 vCPUs (Intel Xeon).", "BoltzTraP2, band interpolation and Boltzmann transport, 2 runs (5 atoms, 14 bands): 6 s (35 irreducible k-points) and 6 s (70 irreducible k-points) on 4 vCPUs (Intel Xeon).", "Together these used 11 vCPU-minutes."]}}